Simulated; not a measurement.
{"formula": "VCl4", "space_group": "P-1", "property": "refractive index and optical absorption", "method": {"name": "r²SCAN+U+rVV10 by independent particles, moved to HSE06's gap, without excitons, local fields, phonons or spin–orbit coupling", "program": "dft", "known_error": "We have no test on magnets, and in our tests on 54 other crystals with direct gaps over 1.2 eV, it missed the refractive index measured below the gap by 3% on average."}, "notes": ["HSE06 can hold up moments and open a false gap in a compound that is really a metal, as many with one d electron or a mixed valence are.", "The onsets share the error of HSE06's gap. In our tests on 44 magnetic insulators of 3d metals, HSE06 missed the measured gap, mostly an edge of absorption, by 0.7 eV on average, and was usually too wide.", "Coordinates of k are in the reciprocal axes of the conventional cell.", "The remaining notes are on the crystal's structure and ground state.", "In our tests on five chlorides and bromides, the gap in r²SCAN with a U was up to 1.5 eV too narrow.", "r²SCAN+U+rVV10 can choose the wrong magnetic order, or give one to a crystal that really has none.", "A U can give moments to a compound with one d electron that really has none, as it does the metal SrVO₃, and VO₂, whose ions really pair."], "caution": "Some of these results are doubtful; see the notes after them.", "structure": {"cell": {"a": 6.312, "b": 9.507, "c": 9.526, "alpha": 77.79, "beta": 89.43, "gamma": 89.59}, "sites": [["V", "2i", 0.0769, 0.2505, 0.1326], ["V", "2i", 0.4212, 0.2481, 0.6328], ["Cl", "2i", 0.0656, 0.0669, 0.3067], ["Cl", "2i", 0.0765, 0.5706, 0.8047], ["Cl", "2i", 0.084, 0.81, 0.0419], ["Cl", "2i", 0.1024, 0.3083, 0.5723], ["Cl", "2i", 0.3966, 0.3133, 0.0769], ["Cl", "2i", 0.4182, 0.5789, 0.3026], ["Cl", "2i", 0.427, 0.8078, 0.5495], ["Cl", "2i", 0.4295, 0.0711, 0.8134]], "relaxed_in": "r²SCAN+U+rVV10 (U = 1 eV on V)", "starting_structure": "a calculated one from the Materials Project"}, "values": {"refractive_index_at_long_wavelengths": 1.89, "electronic_permittivity": 3.56, "refractive_index_at_589_nm": 2.03, "refractive_index_at_589_nm_by_polarisation": {"at 30° from c": 1.99, "at 37° from b": 2.02, "at 41° from a": 2.08}, "birefringence_at_long_wavelengths": 0.016, "birefringence_at_589_nm": 0.089, "abbe_number": null, "onset_of_direct_absorption_at_1_per_μm_eV": 2.21, "onset_above_band_gap_eV": 0.15, "onset_of_direct_absorption_at_10_per_μm_eV": 3.34, "direct_absorption_at_589_nm_per_μm": 0, "efficiency_of_an_ideal_solar_cell_0.5_μm_thick_by_direct_absorption_percent": 10.5}, "ground_state": {"method": "r²SCAN+U+rVV10", "program": "dft", "energy_above_hull_meV_per_atom": 13, "magnetic_order": "ferromagnetic", "kind_of_order_is_decided_in_this_method": false}, "notes_on_the_results": {"notes": ["Every transition is moved up by 1.37 eV, which makes the least direct gap 2.12 eV, as in HSE06. The band gap in HSE06 is 2.06 eV, and without phonons nothing is absorbed between the two.", "The transition across r²SCAN+U+rVV10's least direct gap, at a point near k = (0.47, 0.29, 0.45), is forbidden or nearly so: its Kane energy 2|p|²/m is under 0.01 eV. The first transition at that point whose mean Kane energy is 1 eV or more lies 2.87 eV higher.", "Some polarisation reaches 1 per μm at 2.13 eV, and at 2.26 eV all of them do, a spread of 0.13 eV. The first polarisation lies at 53° from a and the last at 38° from b, 79° apart.", "Up to 9 eV, the mean ε₂, smoothed by 0.1 eV, has 7 peaks, of which the lowest in energy and the most prominent are 0.56 at 2.4 eV, 2.1 at 4.1 eV, 4.2 at 5.8 eV and 4.7 at 7.6 eV.", "The mean index doesn't rise from 656 nm to 486, where it is 1.97 and 1.87, so it has no Abbe number.", "Sunlight (AM1.5G) offers 13.3 mA/cm² above the band gap of 2.06 eV, of which a film 500 nm thick on a mirror, with no reflection at its front, absorbs 6.5 by direct transitions. With only the radiative loss of a perfect absorber with that gap, a film's efficiency would be 10.5%. That is as uncertain as the absorption near the edge.", "The shift exceeds the gap that it corrects, so the strength of the absorption near the edge is uncertain. Where that absorption is strong, the index is uncertain too, even at long wavelengths. In a magnet one shift for all transitions is crude, and those within an ion's own shell, which colour many such crystals, are missing.", "The remaining notes are on the crystal's structure and ground state.", "The crystal lies 13 meV per atom above another structure of this formula, one built by analogy with a form of NbCl₄, in space group P2/m.", "The magnetic order is undecided, since the lowest states are too close to rank with confidence.", "The gap depends on the order: in r²SCAN+U+rVV10 and on the same k-points, another state, with opposed spins and no net moment, has a gap that is 0.10 eV wider."]}, "run_times": {"this_property": ["HSE06 single point with band energies (20 atoms, 18 k-points, bands at 7 k-points, spin-polarised): 59 s on 32 vCPUs (AMD EPYC).", "r²SCAN+U+rVV10 single point with independent-particle optics (20 atoms, 72 k-points, 204 bands, k·p interpolation between the k-points, spin-polarised): 1.9 min on 16 vCPUs (AMD EPYC).", "r²SCAN+U+rVV10 single point with independent-particle optics (20 atoms, 72 k-points, 1 k-point for the optics, 51 empty bands, spin-polarised): 1.9 min on 16 vCPUs (AMD EPYC).", "Together these used 92 vCPU-minutes."]}}